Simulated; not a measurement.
{"material": "amorphous Nb₅₉Ti₃₂Ge₉ oxide", "family": "optical oxide films and glasses", "design": {"base": "Nb", "second": "Ge", "second_percent": 9, "third": "Ti", "third_percent": 32, "fourth": null, "fourth_percent": 0}, "nominal_atomic_percent": {"Ge": 2.73, "Nb": 17.91, "O": 69.65, "Ti": 9.71}, "method": "One cell of this glass, which learned potentials quenched from the melt and DFT then relaxed. One cell's values scatter about the glass's. Springs kept the hot anions from pairing. So fast a quench leaves more disorder than a real glass has, and the composition may really crystallise or unmix. VASP then calculated the cells in r²SCAN+rVV10 at one k-point, without spin. A cell counts as relaxed if no force is over 0.15 eV/Å. A learned potential proposes how the ions follow a strain or a field, and directions in which it slides are pinned. That can leave one cell's modulus a fifth too high. The moduli are Voigt's averages, an upper bound. Neighbours are counted within 1.32 times the cation's usual distance to its three nearest anions, and their means are over the cations. The mean bond length averages each kind of bond's median. The formation energy is from the elements' crystals and molecules, whose runs had their own cutoff and k-meshes, with no correction. The electrons' responses are plain r²SCAN's. The spectrum is of independent electrons on a finer mesh, with the empty bands raised by HSE06's shift. Tauc's line is fitted where α is 30,000 to 200,000 per cm, and no gap is given where it ends well below the cells' lowest transitions. The index is at 633 nm, from ε∞ in a finite field, with that spectrum's dispersion.", "check_against_measurements": {"summary": "Against measurements on dense films and bulk glasses of oxides and oxynitrides, this method's mean error, and its root-mean-square error in a change, were: density 1% low and 5% (45 cases); Young's modulus 18% low and 21% (29 cases); index 1% high and 3% (34 cases); dielectric constant κ 3% low and 37% (76 cases); Tauc gap 13% low and 23% (31 cases, and 1 with no value). Over amorphous materials of all sorts, they were 1% high and 2% for 50 bond lengths, and 1% high and 13% for 53 coordination numbers. No formation energy or thermal conductivity was compared.", "properties": {"density": {"bar": "met", "least_change_taken_as_resolved": "12%"}, "Young's modulus": {"bar": "missed, with an error in a change of 21% (23% among films), against a bar of 11% and 64% for predicting no change", "least_change_taken_as_resolved": "26%"}, "refractive index": {"bar": "missed, with an error in a change of 4.1% among films, against a bar of 3.5% and 19% for predicting no change", "least_change_taken_as_resolved": "7%"}, "dielectric constant κ": {"bar": "missed, with an error in a change of 37% (45% among films), against a bar of 15% and 90% for predicting no change", "least_change_taken_as_resolved": "57%"}, "Tauc gap": {"bar": "missed, with an error in a change of 23%, against a bar of 9% and 39% for predicting no change", "least_change_taken_as_resolved": "26%"}, "mean bond length": {"bar": "missed, with an error in a change of 2.7% among films, against a bar of 2% and 22% for predicting no change", "least_change_taken_as_resolved": "4%"}, "mean coordination number": {"bar": "missed, with an error in a change of 13% (15% among films), against a bar of 10% and 69% for predicting no change", "least_change_taken_as_resolved": "17%"}}}, "atoms_in_the_cell": {"Ge": 3, "Nb": 18, "O": 71, "Ti": 10}, "density_g_per_cm3": 4.395, "youngs_modulus_gpa": 81.099, "mean_coordination": 5.355, "mean_bond_length_angstrom": 1.92, "formation_energy_ev_per_atom": -2.883, "bulk_modulus_gpa": 62.735, "shear_modulus_gpa": 31.567, "failures": [], "structure_from_the_learned_potential": {"cubic_cell_side_angstrom": 11.052, "positions_angstrom": {"Ge": [[7.199, 7.847, 1.015], [8.543, 5.91, 4.908], [3.773, 3.236, 9.496]], "Nb": [[6.497, 2.069, 10.571], [7.932, 4.581, 1.783], [10.445, 0.514, 5.13], [4.612, 6.189, 2.181], [7.596, 1.814, 4.325], [8.891, 10.48, 0.902], [3.655, 9.371, 1.002], [5.079, 0.931, 2.657], [7.781, 7.046, 9.241], [7.66, 9.796, 6.815], [3.073, 5.934, 4.973], [4.532, 0.206, 8.0], [2.536, 9.013, 7.321], [4.85, 8.775, 4.9], [11.02, 4.187, 6.46], [7.244, 4.018, 7.403], [10.617, 10.818, 8.838], [3.886, 6.593, 9.701]], "O": [[2.534, 0.078, 6.9], [7.608, 0.573, 0.143], [0.565, 2.446, 5.732], [6.672, 8.99, 5.342], [3.835, 5.942, 0.483], [0.874, 9.264, 8.866], [4.424, 10.08, 3.738], [9.45, 3.482, 7.601], [10.186, 9.8, 4.517], [9.627, 7.314, 9.666], [3.848, 8.35, 10.556], [3.079, 7.431, 8.145], [5.561, 7.836, 1.621], [2.978, 2.416, 5.605], [9.807, 4.683, 5.126], [1.004, 0.484, 4.155], [1.511, 5.181, 5.648], [6.844, 0.387, 3.362], [8.232, 8.942, 1.875], [10.18, 9.947, 10.577], [0.418, 7.996, 0.944], [5.296, 0.941, 9.634], [9.514, 1.872, 4.27], [9.764, 1.378, 9.512], [5.445, 3.774, 7.452], [6.438, 10.496, 7.908], [7.751, 6.225, 0.605], [2.939, 5.611, 3.096], [1.158, 5.304, 1.213], [5.44, 2.343, 4.132], [4.879, 7.035, 4.039], [0.462, 2.03, 0.756], [4.38, 9.521, 6.656], [4.292, 4.743, 5.472], [7.381, 5.444, 6.128], [9.338, 7.366, 5.464], [7.237, 2.736, 5.936], [7.619, 7.912, 7.676], [8.354, 0.197, 5.759], [3.271, 1.45, 2.892], [9.274, 9.916, 7.905], [1.237, 0.898, 9.179], [3.131, 7.798, 5.595], [7.653, 3.145, 3.02], [7.905, 5.163, 8.873], [8.013, 5.956, 3.274], [5.319, 3.585, 10.167], [2.299, 10.585, 0.631], [0.901, 8.695, 6.346], [2.921, 2.499, 10.846], [1.154, 3.389, 7.998], [1.131, 3.307, 3.12], [9.757, 0.308, 2.078], [0.636, 7.223, 3.678], [2.954, 8.009, 2.123], [10.672, 4.134, 10.17], [5.642, 2.051, 1.314], [2.998, 4.8, 9.178], [5.117, 1.085, 6.387], [3.426, 10.036, 8.842], [0.024, 5.626, 7.755], [7.998, 3.411, 0.146], [9.762, 4.364, 1.95], [5.039, 10.574, 1.271], [3.475, 2.056, 8.201], [7.223, 8.492, 10.431], [1.35, 6.662, 9.891], [11.032, 0.5, 7.006], [5.848, 4.909, 2.106], [5.624, 6.553, 9.306], [7.455, 2.537, 8.877]], "Ti": [[4.809, 2.763, 5.815], [1.965, 2.024, 4.05], [0.349, 3.732, 1.542], [10.868, 8.2, 4.988], [0.912, 4.961, 9.159], [9.239, 3.098, 9.459], [1.725, 1.68, 7.209], [1.367, 6.926, 2.037], [1.733, 1.174, 10.935], [0.168, 8.027, 10.166]]}}, "structure_relaxed_by_dft": {"cubic_cell_side_angstrom": 10.981, "positions_angstrom": {"Ge": [[7.158, 7.767, 1.11], [8.407, 5.966, 4.879], [3.804, 3.235, 9.412]], "Nb": [[6.492, 1.996, 10.468], [7.865, 4.487, 1.792], [10.39, 0.559, 5.08], [4.528, 6.068, 2.155], [7.514, 1.73, 4.378], [8.852, 10.357, 0.945], [3.67, 9.32, 1.174], [5.053, 0.96, 2.573], [7.722, 7.009, 9.289], [7.637, 9.614, 6.706], [3.058, 5.855, 4.967], [4.508, 0.166, 7.906], [2.493, 8.949, 7.201], [4.756, 8.699, 4.737], [10.905, 4.177, 6.421], [7.18, 4.024, 7.418], [10.571, 10.763, 8.774], [3.837, 6.632, 9.656]], "O": [[2.5, 0.056, 6.857], [7.6, 0.544, 0.173], [0.56, 2.468, 5.667], [6.562, 8.934, 5.216], [3.817, 5.823, 0.45], [0.889, 9.198, 8.785], [4.246, 9.889, 3.417], [9.373, 3.507, 7.539], [10.144, 9.775, 4.418], [9.596, 7.27, 9.619], [3.764, 8.309, 10.602], [3.058, 7.369, 8.027], [5.495, 7.768, 1.666], [2.964, 2.408, 5.566], [9.749, 4.82, 5.11], [1.026, 0.516, 4.1], [1.514, 5.12, 5.665], [6.74, 0.336, 3.368], [8.21, 8.847, 1.987], [10.157, 9.907, 10.523], [0.35, 7.958, 0.974], [5.305, 0.894, 9.533], [9.442, 1.935, 4.283], [9.731, 1.401, 9.451], [5.379, 3.738, 7.492], [6.401, 10.341, 7.754], [7.668, 6.171, 0.559], [2.934, 5.417, 3.123], [1.22, 5.256, 1.158], [5.448, 2.35, 4.089], [4.837, 6.919, 4.039], [0.45, 1.989, 0.755], [4.311, 9.476, 6.473], [4.307, 4.705, 5.503], [7.282, 5.425, 6.109], [9.101, 7.491, 5.431], [7.136, 2.74, 5.931], [7.563, 7.84, 7.682], [8.288, 0.187, 5.648], [3.258, 1.516, 2.813], [9.239, 9.869, 7.8], [1.273, 0.858, 9.164], [3.043, 7.771, 5.471], [7.669, 3.078, 2.996], [7.867, 5.119, 8.888], [7.9, 5.954, 3.233], [5.341, 3.553, 10.13], [2.305, 10.492, 0.759], [0.824, 8.661, 6.282], [2.915, 2.506, 10.762], [1.144, 3.344, 7.965], [1.053, 3.322, 3.088], [9.686, 0.293, 2.124], [0.551, 7.1, 3.69], [2.906, 7.811, 2.153], [10.653, 4.121, 10.156], [5.678, 2.105, 1.304], [3.015, 4.791, 9.077], [5.091, 1.04, 6.285], [3.477, 9.887, 8.752], [0.05, 5.616, 7.741], [8.024, 3.359, 0.129], [9.726, 4.469, 1.918], [5.059, 10.567, 1.155], [3.483, 2.025, 8.133], [7.239, 8.496, 10.466], [1.408, 6.646, 9.854], [10.967, 0.562, 6.957], [5.817, 4.831, 2.083], [5.592, 6.588, 9.286], [7.437, 2.49, 8.801]], "Ti": [[4.822, 2.753, 5.797], [1.953, 2.071, 3.99], [0.324, 3.73, 1.473], [10.727, 8.169, 4.927], [0.957, 4.947, 9.119], [9.205, 3.112, 9.452], [1.741, 1.715, 7.137], [1.29, 6.862, 2.034], [1.759, 1.154, 10.909], [0.189, 7.996, 10.112]]}}, "run_times": ["melt and quench on the learned potential PET-MAD-S 1.6 (with VASP's single points, to correct its pressure), 6 runs (99 to 102 atoms): 12,163 to 13,301 s each on 4 vCPUs (AMD EPYC).", "r²SCAN+rVV10 relaxation in VASP, 6 runs (99 to 102 atoms): 590 to 6,457 s each on 16 vCPUs (AMD EPYC).", "r²SCAN response to a field in VASP, 4 runs (99 to 102 atoms): 2,858 to 5,239 s each on 16 vCPUs (AMD EPYC).", "r²SCAN+rVV10 force constants in VASP, 4 runs (99 to 102 atoms): 1,284 to 1,842 s each on 16 vCPUs (AMD EPYC).", "r²SCAN+rVV10 elastic constants in VASP, 6 runs (99 to 102 atoms): 1,847 to 3,313 s each on 16 vCPUs (AMD EPYC).", "HSE06 levels in VASP, 4 runs (99 to 102 atoms): 208 to 607 s each on 16 vCPUs (AMD EPYC, Intel Xeon).", "r²SCAN optical spectrum in VASP, 4 runs (99 to 102 atoms): 857 to 1,585 s each on 16 vCPUs (AMD EPYC, Intel Xeon).", "r²SCAN response to a field in VASP (again, by damped steps, as the Born charges had missed their sum rule), 3 runs (99 to 102 atoms): 3,421 to 7,764 s each on 16 vCPUs (AMD EPYC, Intel Xeon)."]}